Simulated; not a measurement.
{"formula": "Li2Pt3Sb2", "space_group": "R3m", "property": "relaxed structure and formation energy", "method": {"name": "r²SCAN", "program": "our DFT code", "known_error": "On compounds other than oxides and halides in our tests, it missed measured formation enthalpies by 0.06 eV per atom and volumes by 1.6% on average. Its competing phases and elements may have used any of our builds. Put on one zero, their energies agreed within 0.13 meV per atom in nine of ten, but about one magnetic run in fifty ended in another state."}, "notes": ["A learned potential took the relaxation's first steps, and DFT finished it. No distortion of lower symmetry was looked for, except any that an order of spins or orbitals brings, so the crystal may be unstable against one.", "The values with spin–orbit coupling rest on a further run, with no atom moved. All the others leave it out. In our tests on six compounds, our DFT code and VASP differed by 0.01 eV per atom on average in the coupling's effect on the formation energy.", "The hull is built from a list of measured and predicted phases of these elements, in the same method. Most of those were relaxed by a learned potential and then loosely by DFT, which in a few left the potential's cell as it was.", "In our tests the cohesive energies of 22 transition metals missed by 0.4 eV per atom on average, and a compound carries its elements' errors in proportion.", "The states at the Fermi level are averaged over about 0.1 eV.", "A label such as Li1 counts that element's sites, in the structure's order.", "The formation energy is relative to bcc Li, fcc Pt and rhombohedral Sb.", "Our list of phases has no other structure of this formula, so none was compared."], "structure": {"cell": {"a": 4.415, "c": 21.539}, "sites": [["Li", "3a", 0, 0, 0], ["Li", "3a", 0, 0, 0.4864], ["Pt", "3a", 0, 0, 0.123], ["Pt", "3a", 0, 0, 0.6179], ["Pt", "3a", 0, 0, 0.8684], ["Sb", "3a", 0, 0, 0.2493], ["Sb", "3a", 0, 0, 0.7417]], "relaxed_in": "r²SCAN", "before_relaxation": {"source": "a calculated one from the Open Quantum Materials Database", "space_group": "R3m", "cell": {"a": 4.445, "c": 21.686}, "sites": [["Li", "3a", 0, 0, 0], ["Li", "3a", 0, 0, 0.4889], ["Pt", "3a", 0, 0, 0.1229], ["Pt", "3a", 0, 0, 0.619], ["Pt", "3a", 0, 0, 0.8692], ["Sb", "3a", 0, 0, 0.25], ["Sb", "3a", 0, 0, 0.7425]]}}, "values": {"formation_energy_eV_per_atom": -0.603, "energy_above_hull_meV_per_atom": 57, "cohesive_energy_eV_per_atom": 4.22, "band_gap_eV": 0.0, "states_at_fermi_level_per_eV_per_atom": 0.43, "unenhanced_sommerfeld_coefficient_mJ_per_K2_per_mol_of_atoms": 1.02, "density_g_per_cm3": 11.55, "volume_Å3_per_atom": 17.31, "magnetic_order": "none", "formation_energy_with_spin_orbit_eV_per_atom": -0.565, "band_gap_with_spin_orbit_eV": 0.0, "states_at_fermi_level_with_spin_orbit_per_eV_per_atom": 0.45, "dimensions_of_bonding": 3, "is_polar": true, "nearest_neighbours_Å": {"Li–Pt": 2.63, "Pt–Sb": 2.66}, "neighbours": {"Li1": "5 Pt (1 at 2.65, 3 at 2.76 and 1 at 2.83 Å) and 6 Sb (3 at 3.02 and 3 at 3.13 Å)", "Li2": "7 Pt (3 at 2.63, 3 at 2.76 and 1 at 2.83 Å) and 3 Sb at 3.05 Å [3 more Sb at 3.29 Å]", "Pt1": "4 Li (3 at 2.63 and 1 at 2.65 Å), 4 Sb (1 at 2.72 and 3 at 2.75 Å) and 3 Pt at 3.06 Å", "Pt2": "4 Sb (3 at 2.66 and 1 at 2.67 Å), 4 Li (3 at 2.76 and 1 at 2.83 Å) and 3 Pt at 3.11 Å", "Pt3": "4 Sb (1 at 2.73 and 3 at 2.75 Å), 4 Li (3 at 2.76 and 1 at 2.83 Å) and 6 Pt (3 at 3.06 and 3 at 3.11 Å)", "Sb1": "7 Pt (3 at 2.66, 1 at 2.72 and 3 at 2.75 Å) and 3 Li at 3.13 Å [3 more Li at 3.29 Å]", "Sb2": "5 Pt (1 at 2.67, 1 at 2.73 and 3 at 2.75 Å) and 6 Li (3 at 3.02 and 3 at 3.05 Å)"}, "lowest_mixture_of_other_formulas": [{"formula": "LiPtSb", "space_group": "P4_2/mmc", "share_of_atoms": 0.612, "formation_energy_eV_per_atom": -0.722, "structure_is_from": "our own calculations"}, {"formula": "Li2Pt5Sb", "space_group": "Pbam", "share_of_atoms": 0.327, "formation_energy_eV_per_atom": -0.571, "structure_is_from": "Alexandria"}, {"formula": "PtSb2", "space_group": "Pa-3", "share_of_atoms": 0.061, "formation_energy_eV_per_atom": -0.53, "structure_is_from": "the Materials Project"}], "energy_above_that_mixture_meV_per_atom": 57}, "notes_on_the_results": {"notes": ["The relaxed crystal is itself among the listed phases, one from OQMD.", "No lower state came from starting with parallel or opposed spins."]}, "run_times": {"relaxation_and_ground_state": ["The learned potential PET-MAD, first guess at the structure, which DFT may not use (7 atoms): 11 s on 4 vCPUs (AMD EPYC).", "Our DFT code, r²SCAN single point, 9 runs: from 7 s (7 atoms, 256 k-points, light settings) to 40 s (14 atoms, 128 k-points, spin-polarised, light settings) on 4 vCPUs (Intel Xeon), summing to 3.4 min.", "Our DFT code, r²SCAN single point, 2 runs (14 atoms, 128 k-points, spin-polarised, light settings): 21 to 24 s each on 16 vCPUs (Intel Xeon).", "Our DFT code, r²SCAN relaxation (7 atoms, 338 k-points, 5 steps): 18 s on 4 vCPUs (Intel Xeon).", "Our DFT code, r²SCAN single point with band energies (7 atoms, 392 k-points, bands at 180 k-points): 31 s on 4 vCPUs (Intel Xeon).", "Our DFT code, r²SCAN single point with density of states (7 atoms, 196 k-points, 1,568-point k-mesh for the density of states): 35 s on 4 vCPUs (Intel Xeon).", "Our DFT code, r²SCAN+SOC single point with density of states (7 atoms, 196 k-points, 1,568-point k-mesh for the density of states): 29 s on 16 vCPUs (Intel Xeon).", "Together these used 40 vCPU-minutes."]}}